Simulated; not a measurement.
{"formula": "MgV5O10", "space_group": "P1", "property": "Bader charges", "method": {"name": "r²SCAN+U (U = 1 eV on V), with Bader's analysis of the density", "program": "our DFT code", "known_error": "In our tests on over 100 crystals, our DFT code's and VASP's mean charges of an element differed by 0.01 e in the median, and by about 0.3 e at most, in perchlorates, where our DFT code's match a calculation with all the electrons."}, "notes": ["Sites are numbered by element in the order of the structure's list, and are given only where an element's atoms differ by 0.05 e or more.", "A Bader charge is not an oxidation state: in a salt it's usually smaller, and in an alloy it also counts how the atoms share the space.", "Our own script averages the atoms' charges, and gives any maximum of the density on a bond between two like atoms of a non-metal or metalloid to those atoms.", "The remaining notes are on the crystal's structure and ground state.", "In our tests on oxides, the gap in r²SCAN with a U missed measured ones by 0.5 eV on average, and was about as often too wide as too narrow.", "r²SCAN+U can choose the wrong magnetic order, or give one to a crystal that really has none."], "caution": "The crystal's structure or ground state is in some doubt; see the notes after the results.", "structure": {"cell": {"a": 5.316, "b": 5.504, "c": 7.335, "alpha": 78.3, "beta": 69.64, "gamma": 61.1}, "sites": [["Mg", "1a", 0, 0, 0], ["V", "1a", 0.0191, 0.5008, 0.2272], ["V", "1a", 0.2386, 0.4867, 0.7953], ["V", "1a", 0.3322, 0.0236, 0.5904], ["V", "1a", 0.6086, 0.5489, 0.0036], ["V", "1a", 0.9193, -0.0117, 0.4194], ["O", "1a", 0.1071, 0.7933, 0.597], ["O", "1a", 0.1398, 0.2174, 0.4094], ["O", "1a", 0.2136, 0.738, 0.1987], ["O", "1a", 0.4001, 0.3196, 0.9875], ["O", "1a", 0.4027, 0.7655, 0.8078], ["O", "1a", 0.5335, 0.2205, 0.5964], ["O", "1a", 0.7129, 0.7998, 0.4122], ["O", "1a", 0.8109, 0.284, 0.2011], ["O", "1a", 0.8707, 0.7199, 0.0015], ["O", "1a", 1.002, 0.3113, 0.8047]], "relaxed_in": "r²SCAN+U (U = 1 eV on V)", "starting_structure": "a calculated one from the Materials Project"}, "values": {"mean_charges_e": {"Mg": 1.75, "V": 2.1, "O": -1.23}, "charges_of_unlike_sites_e": {"V1": 2.05, "V2": 2.18, "V3": 2.13, "V4": 1.97, "V5": 2.18, "O1": -1.14, "O2": -1.14, "O3": -1.3, "O4": -1.13, "O5": -1.31, "O6": -1.14, "O7": -1.14, "O8": -1.35, "O9": -1.32, "O10": -1.3}, "mean_basin_volumes_Å3": {"Mg": 4.7, "V": 7.5, "O": 13.4}}, "ground_state": {"method": "r²SCAN+U", "program": "our DFT code", "energy_above_hull_meV_per_atom": 91, "magnetic_order": "ferromagnetic"}, "notes_on_the_results": {"notes": ["The remaining notes are on the crystal's structure and ground state.", "Another structure of this formula, one from the Materials Project in space group P1 too but with its atoms arranged differently, lies 14 meV per atom below the crystal."]}, "run_times": {"this_property": ["Our DFT code, r²SCAN+U single point with Bader charges (16 atoms, 245 k-points, spin-polarised): 97 s on 16 vCPUs (AMD EPYC)."]}}